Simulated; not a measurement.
{"formula": "CeNdBr5", "space_group": "P2_1/m", "property": "magnetic ground state among collinear orders", "method": {"name": "r²SCAN+rVV10", "program": "our DFT code", "known_error": "On compounds of Ce, Yb and the actinides in our tests, it told rightly whether a magnet has a net moment or is an antiferromagnet in 29 of 41, and gave moments to 30 of 43 that have no magnetic order. Its competing phases and elements may have used any of our builds. Put on one zero, their energies agreed within 0.13 meV per atom in nine of ten, but about one magnetic run in fifty ended in another state."}, "notes": ["The moments are spins alone, and a site's is that within a sphere whose radius is about 0.4 of its atom's shortest bond.", "Nd is calculated as trivalent, with its 4f electrons held in the core, so their moment and levels are left out. Its PAW file is pslibrary's, regenerated with an added f projector that was set by agreement with VASP.", "The moment on Ce is the spin alone, without the orbital moment, which opposes the spin and is usually larger."], "caution": "Some of these results are doubtful; see the notes after them.", "structure": {"cell": {"a": 7.794, "b": 4.172, "c": 13.392, "beta": 88.7}, "sites": [["Ce", "2e", 0.0676, 0.25, 0.1621], ["Nd", "2e", 0.576, 0.25, 0.6573], ["Br", "2e", 0.1576, 0.25, 0.932], ["Br", "2e", 0.3086, 0.25, 0.49], ["Br", "2e", 0.6687, 0.25, 0.2743], ["Br", "2e", 0.6493, 0.25, 0.875], ["Br", "2e", 0.954, 0.25, 0.6729]], "relaxed_in": "r²SCAN+rVV10", "starting_structure": "a calculated one from the Alexandria database"}, "values": {"magnetic_order_without_the_4f_moments_of_Nd": "ferromagnetic", "kind_of_order_is_decided_in_this_method": false, "net_moment_without_the_4f_moments_of_Nd_μB_per_formula_unit": 2.0, "magnetisation_without_the_4f_moments_of_Nd_T": 0.11, "site_moments_without_the_4f_moments_of_Nd_μB": {"Ce": 1.27, "Nd": 0.17}, "list_of_orders_from_another_structure_or_filling": [{"order": "spins opposed in all of the Ce–Ce pairs at 4.17 Å and half at 4.95 Å (no moment on Nd)", "energy_meV_per_magnetic_atom": -14.4}, {"order": "spins opposed in all of the Nd–Nd pairs at 4.88 Å, none of the Ce–Ce pairs at 4.17 Å, none at 4.95 Å and none of the Ce–Nd pairs at 5.90 Å", "energy_meV_per_magnetic_atom": 0.0}, {"order": "parallel spins", "energy_meV_per_magnetic_atom": 0}]}, "ground_state": {"method": "r²SCAN+rVV10", "program": "our DFT code", "energy_above_hull_meV_per_atom": 0}, "notes_on_the_results": {"notes": ["By their coarse meshes of k-points, the list's energies can be several meV off.", "The runs in the list of orders had another structure, spin state or filling of the orbitals than the ground state, so their energies don't measure the coupling of its spins.", "The crystal's strongest bonds, judged by their lengths, formed layers before its relaxation, and now form a three-dimensional network.", "r²SCAN leaves the 4f electron of trivalent Ce at the Fermi level, which can make an insulator a metal. A partly filled 4f shell has several states in r²SCAN, and a calculation can end in one that is up to 0.1 eV per atom above the lowest. Nd is really divalent in salts such as its diiodide, but is held trivalent here. This crystal's salt-forming anions can't take three electrons from each Nd, so it may really hold Nd²⁺, with another gap, volume and energy, or lie above a mixture that does.", "The magnetic order is undecided, since the lowest states are too close to rank with confidence. One of them has opposed spins and no net moment, and the values are for another.", "This is the lowest state found from 25 collinear starts. The list's distances and energies, per Ce, are from rougher runs with fewer k-points, on the structure to which parallel spins first relaxed. With the two compared states relaxed and with the full k-points, the best other state (spins opposed in all of the Nd–Nd pairs at 4.88 Å, none of Ce–Ce at 4.17 Å, all at 4.95 Å and none of Ce–Nd at 5.90 Å) lies 0.5 meV per Ce higher. The list leaves out further states, from +0.5 up.", "Parallel spins gain 52 meV per Ce by a distortion that changes the crystal's symmetry, to which an opposed order led, and the comparison allows for that. Much of that gain may come from another filling of the f orbitals, and not from the atoms' moves.", "A distortion to a lower symmetry shifts atoms by up to 0.03 Å, which is averaged out in the structure that is given. Before that averaging, Ce has 8 Br at 3.00 to 3.42 Å."]}}